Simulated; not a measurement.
{"formula": "La4Au2N", "space_group": "Cmce", "property": "Mössbauer parameters", "of": {"nucleus": "197Au"}, "method": {"name": "r²SCAN", "program": "dft", "known_error": "Those of linear gold(I) were 11 to 38% too small, and those of square-planar gold(III) up to 1.9 mm/s off, most of all where the measured one is near zero."}, "notes": ["Spin–orbit coupling is left out, which can move the gradients at and beside Au. In our tests it moved some heavy elements' by next to nothing, and Bi's in Bi₂Se₃ by over half.", "The line was fitted to shifts from −1.47 to +2.45 mm/s, so one outside that range may be further off."], "values": {"sites": {"Au": {"isomer_shift_mm_per_s": null, "quadrupole_splitting_mm_per_s": -3.0, "Vzz_1e21_V_per_m2": -25.9, "asymmetry": 0.76, "Vzz_axis": "along a"}}}, "structure": {"cell": {"a": 7.221, "b": 14.675, "c": 7.302}, "sites": [["La", "8e", 0.25, 0.022, 0.25], ["La", "8f", 0, 0.1755, 0.9393], ["Au", "8f", 0, 0.1251, 0.5311], ["N", "4a", 0, 0, 0]], "relaxed_in": "r²SCAN", "starting_structure": "a calculated one from the Alexandria database"}, "ground_state": {"method": "r²SCAN", "program": "dft", "energy_above_hull_meV_per_atom": 40, "magnetic_order": "none"}, "notes_on_the_results": {"notes": ["The parameters are for atoms at rest. Velocities are for the γ ray of 77.3 keV. The splitting has the sign of eQVzz, for the ground level's tabulated quadrupole moment Q of +547 mb (Stone, IAEA, INDC(NDS)-0833, 2021).", "At Au the isomer shift comes out as +7.56 mm/s.", "By Löwdin's projections in the DFT code, Au's d orbitals hold 9.54 electrons, and dxy + dx²−y² − (dxz + dyz)/2 − dz² is −0.02, with z along the axis of Vzz. These counts move charge from anions to cations, so they compare only between sites with like neighbours, and to about 0.03 electron. A positive imbalance makes Vzz more positive, but uneven p orbitals, which aren't counted, often outweigh it.", "The isomer shift is against a source in Pt, from the density at the nucleus by a straight line that is fitted to the measured shifts of 12 sites. It misses those by nearly a fifth of their range, so the shift isn't given as a value."]}, "run_times": {"this_property": ["r²SCAN single point with electric field gradients (14 atoms, 560 k-points): 3.8 min on 4 vCPUs (Intel Xeon).", "r²SCAN single point with electric field gradients on a coarser k-mesh as a check (14 atoms, 300 k-points): 69 s on 4 vCPUs (Intel Xeon).", "r²SCAN single point (14 atoms, 300 k-points): 28 s on 16 vCPUs (AMD EPYC).", "Together these used 27 vCPU-minutes."]}}